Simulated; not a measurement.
{"material": "amorphous SiO₂/largely crystalline HfO₂ with an oxide layer of 75% Ti and 25% Bi", "family": "dipole layers between amorphous silica and largely crystalline hafnia", "design": {"dopant": "Ti", "codopant": "Bi", "share": 25}, "added_cations_1e14_per_cm2": {"Bi": 1.81, "Ti": 5.44}, "method": "Learned potentials made this structure. NEP89 quenched the two films, and PET-MAD relaxed them, and then, with every mass set to 25 u, melted the middle of the stack at 5000 K, held it at 3200 K for 4.5 ps, cooled it to 1400 K in 9 ps and then to 100 K, and relaxed it. r²SCAN at 500 eV (PAW, Γ point, dipole correction) then relaxed it for up to 12 steps, towards 0.12 eV/Å. Atoms tagged 0 stayed where the potentials put them, and those tagged 2 moved as one body. The undoped stacks' and crystalline oxides' values were calculated beforehand in the DFT code, with the same PAW files. A threshold shift is the vacuum step of a blank, which is the same stack with a layer of HfO₂, less this stack's.", "check_against_measurements": "This method missed its check: for six elements, differences between mean shifts were 0.32 V off, where 0.25 was allowed and predicting no change gives 0.44. That supports a large change's direction, and not its size. The other quantities are unchecked. No measured shift was compared for Bi. Measured with Ti alone, in other stacks: about +0.25 V for 1 nm of its oxide (Maeng et al., Applied Physics Letters 96, 082905, 2010).", "limits": "There is no silicon channel, gate metal or fixed charge, and the layer was put at the interface by hand. The potentials have no explicit long-range electrostatics. PET-MAD's energies favour large dipoles more than r²SCAN's do, so it probably exaggerates differences between layers. The slab's free faces can set its gap. The melt's height is fixed by an assumed volume for each oxide, which the added thickness mostly repeats.", "note": "This is one small glass. Its step scatters from glass to glass by 0.6 to 1.2 V, depending on the layer, so only the mean of many is a prediction. A state's shares are as the DFT code divides it among the atoms, and another division would give other shares.", "zero_of_the_shifts": "The blank only adds HfO₂ to HfO₂, which should shift nothing, yet its vacuum step lies 0.26 ± 0.05 V from that of the stack with no layer, for an unknown cause. So the zero of these shifts is unsure by about that much, and those from the blank were mostly more negative than the measured ones.", "threshold_shift_of_all_cells_V": {"mean": -0.28, "standard_error": 0.057, "cells": 126, "mean_from_the_stack_with_no_layer": -0.018}, "r2SCAN": {"vacuum_step_hafnia_less_silica_eV": -1.618, "slab_gap_eV": 2.967, "highest_filled_state_shares": {"O": 0.94, "Si": 0.04, "Hf": 0.0, "Ti": 0.0, "Bi": 0.02}, "lowest_empty_state_shares": {"O": 0.18, "Si": 0.0, "Hf": 0.03, "Ti": 0.79, "Bi": 0.0}, "threshold_shift_V": -0.005, "largest_force_left_eV_per_angstrom": 0.098, "dopants": {"Bi": {"effective_coordination_number": 3.82, "oxygen_bond_angstrom": 2.247, "share_of_its_oxygens_on_Si": 0.44, "share_of_its_oxygens_on_Hf": 0.44}, "Ti": {"effective_coordination_number": 5.04, "oxygen_bond_angstrom": 1.926, "share_of_its_oxygens_on_Si": 0.17, "share_of_its_oxygens_on_Hf": 0.65}}, "Si_O_Si_bridges": 43, "oxygens_on_one_Si": 10, "O_O_bonds": 0}, "structure_from_the_learned_potentials": {"cell_angstrom": [10.5, 10.5, 29.0], "elements": "O Si O Si O O O Si Si Si Si O O O O O O O Si O O O O O O O O Si Si O O O Si Si Si Si O O O O O Si O Si Si O O Si O O O Si Si Si O O Si O O O O O O O O O O Si Si O O Si O O O O Hf O Hf O Hf O O O O O O O Hf O O O O Hf O Hf Hf Hf Hf Hf O O O O O O O O Hf Hf O O O O O O O O Hf Hf O O Hf O Hf O O Hf O Hf O Hf O O Hf O Hf O Hf Hf O Hf O O O O O O O O O Ti O O O Ti O O Ti Ti Bi O Ti O Bi Ti O", "tags": "11100011011101111000110011011101001011001111000111100000000100000100000112211211111112122112122122112222121111211122211212222222211211212212112211111111111111111111111", "positions_angstrom": [[4.966, 3.347, 12.113], [1.76, 2.175, 14.852], [5.951, 2.608, 9.654], [8.991, 2.382, 6.463], [5.299, 9.043, 7.362], [9.316, 6.219, 5.377], [1.121, 2.509, 13.391], [7.963, 1.07, 11.879], [4.609, 7.704, 7.945], [0.418, 4.865, 10.631], [4.688, 3.151, 10.552], [2.228, 10.25, 10.541], [9.418, 9.768, 7.724], [0.055, 8.535, 12.384], [7.243, 5.408, 10.062], [3.148, 7.546, 11.623], [4.298, 4.663, 9.961], [3.86, 3.095, 8.25], [1.38, 1.75, 6.822], [6.755, 5.609, 5.369], [0.564, 1.964, 15.932], [4.751, 7.77, 9.564], [10.026, 8.776, 5.376], [5.055, 3.831, 6.11], [6.592, 1.297, 12.657], [8.162, 1.672, 10.375], [8.08, 2.36, 7.817], [4.702, 7.736, 11.197], [9.838, 7.022, 12.626], [8.416, 6.916, 11.829], [10.437, 7.407, 7.574], [9.02, 1.942, 12.857], [5.292, 5.45, 6.043], [2.692, 6.386, 6.394], [2.731, 0.938, 9.577], [8.342, 5.941, 9.002], [5.758, 6.668, 11.775], [9.793, 5.474, 9.629], [0.071, 2.704, 6.735], [8.96, 0.892, 5.758], [1.8, 4.633, 9.795], [0.041, 2.159, 12.245], [0.335, 5.88, 11.961], [10.006, 9.691, 11.35], [9.948, 10.167, 6.226], [8.339, 5.241, 7.562], [8.464, 3.611, 5.544], [7.21, 1.76, 9.069], [7.282, 4.666, 12.705], [0.253, 0.628, 11.667], [3.387, 2.125, 10.502], [4.161, 2.634, 6.728], [5.199, 0.071, 7.877], [8.218, 5.172, 5.943], [0.951, 0.298, 6.223], [2.693, 2.35, 6.056], [10.4, 7.28, 5.944], [2.547, 5.174, 7.487], [3.906, 0.121, 8.855], [10.244, 8.946, 9.937], [8.208, 7.57, 8.843], [5.4, 6.366, 7.41], [3.919, 6.022, 5.36], [6.625, 0.3, 8.584], [1.715, 1.569, 8.385], [0.049, 3.353, 11.173], [4.995, 1.237, 6.751], [9.597, 8.398, 8.574], [3.162, 4.442, 8.815], [3.12, 7.67, 7.288], [1.366, 6.71, 5.542], [7.162, 5.88, 11.635], [2.899, 4.659, 17.803], [1.835, 9.629, 23.636], [1.836, 6.131, 23.641], [0.479, 4.422, 18.11], [4.104, 4.28, 19.509], [1.834, 2.628, 23.637], [6.706, 9.785, 18.081], [7.763, 9.74, 14.154], [4.129, 0.978, 19.397], [2.723, 5.854, 19.991], [2.793, 2.597, 19.395], [5.324, 6.003, 19.842], [5.605, 1.076, 17.928], [4.24, 4.381, 21.627], [7.838, 6.53, 16.526], [9.49, 4.387, 21.626], [2.986, 7.88, 23.212], [0.225, 9.587, 20.01], [8.035, 9.274, 16.602], [9.494, 7.879, 21.627], [5.485, 9.794, 19.941], [2.982, 0.879, 23.209], [6.761, 0.882, 21.823], [6.269, 3.192, 13.556], [0.4, 9.629, 22.107], [5.651, 6.131, 22.111], [4.446, 8.003, 19.401], [9.437, 7.879, 19.531], [9.487, 0.886, 21.624], [1.515, 4.381, 21.822], [9.526, 9.633, 23.575], [9.524, 2.634, 23.577], [8.263, 6.238, 19.402], [9.528, 6.131, 23.583], [4.756, 9.18, 17.276], [4.11, 8.825, 14.686], [1.624, 9.515, 18.162], [9.48, 4.493, 19.462], [6.765, 4.382, 21.821], [0.202, 6.127, 20.008], [10.168, 2.63, 19.964], [2.316, 9.17, 16.3], [4.236, 0.88, 21.627], [7.087, 6.13, 23.64], [4.277, 9.632, 23.585], [2.921, 7.478, 18.079], [6.771, 2.626, 17.373], [8.232, 0.881, 23.209], [0.576, 0.807, 18.19], [4.277, 6.128, 23.58], [8.236, 7.88, 23.211], [1.52, 7.88, 21.821], [2.983, 4.378, 23.211], [7.084, 2.633, 23.638], [6.767, 7.879, 21.823], [5.647, 2.632, 22.111], [7.086, 9.63, 23.637], [9.546, 0.745, 19.466], [8.266, 9.551, 19.431], [5.648, 9.63, 22.112], [7.917, 4.027, 18.25], [2.762, 0.917, 14.66], [0.397, 2.631, 22.108], [5.388, 4.125, 17.751], [8.234, 4.381, 23.21], [1.511, 0.88, 21.82], [1.647, 2.71, 17.619], [0.399, 6.132, 22.111], [5.327, 2.645, 20.021], [6.694, 5.918, 18.032], [4.242, 7.886, 21.63], [4.274, 2.63, 23.579], [5.437, 0.312, 15.076], [3.042, 0.933, 17.47], [9.44, 7.089, 14.196], [0.402, 7.805, 18.14], [5.142, 4.006, 14.976], [8.176, 1.19, 17.942], [6.344, 7.851, 18.586], [3.811, 10.475, 15.926], [2.964, 6.191, 15.432], [6.401, 7.74, 14.481], [5.036, 9.172, 12.07], [8.021, 7.79, 15.247], [7.339, 2.37, 15.46], [3.02, 9.666, 19.559], [3.997, 4.848, 16.119], [3.706, 7.704, 16.165], [2.688, 9.413, 12.432], [8.448, 10.028, 11.629], [5.91, 9.442, 13.894], [2.576, 3.297, 15.76], [8.749, 0.654, 15.475], [1.674, 6.065, 18.619], [5.0, 6.393, 16.78]]}, "structure_after_r2SCAN": {"cell_angstrom": [10.5, 10.5, 29.0], "elements": "O Si O Si O O O Si Si Si Si O O O O O O O Si O O O O O O O O Si Si O O O Si Si Si Si O O O O O Si O Si Si O O Si O O O Si Si Si O O Si O O O O O O O O O O Si Si O O Si O O O O Hf O Hf O Hf O O O O O O O Hf O O O O Hf O Hf Hf Hf Hf Hf O O O O O O O O Hf Hf O O O O O O O O Hf Hf O O Hf O Hf O O Hf O Hf O Hf O O Hf O Hf O Hf Hf O Hf O O O O O O O O O Ti O O O Ti O O Ti Ti Bi O Ti O Bi Ti O", "tags": "11100011011101111000110011011101001011001111000111100000000100000100000112211211111112122112122122112222121111211122211212222222211211212212112211111111111111111111111", "positions_angstrom": [[4.988, 3.318, 12.101], [1.795, 1.901, 14.466], [5.968, 2.614, 9.652], [8.991, 2.382, 6.463], [5.299, 9.043, 7.362], [9.316, 6.219, 5.377], [1.218, 2.401, 13.049], [7.963, 0.952, 11.768], [4.609, 7.704, 7.945], [0.403, 4.821, 10.567], [4.687, 3.143, 10.535], [2.224, 10.247, 10.518], [9.418, 9.768, 7.724], [0.013, 8.46, 12.372], [7.264, 5.348, 10.042], [3.146, 7.388, 11.542], [4.296, 4.662, 9.962], [3.86, 3.095, 8.25], [1.38, 1.75, 6.822], [6.755, 5.609, 5.369], [0.519, 1.658, 15.444], [4.777, 7.721, 9.542], [10.026, 8.776, 5.376], [5.055, 3.831, 6.11], [6.571, 1.175, 12.503], [8.194, 1.612, 10.31], [8.08, 2.36, 7.817], [4.698, 7.6, 11.154], [9.856, 6.916, 12.591], [8.417, 6.859, 11.82], [10.437, 7.407, 7.574], [9.009, 1.836, 12.753], [5.292, 5.45, 6.043], [2.692, 6.386, 6.394], [2.731, 0.936, 9.567], [8.342, 5.941, 9.002], [5.756, 6.542, 11.745], [9.811, 5.513, 9.597], [0.071, 2.704, 6.735], [8.96, 0.892, 5.758], [1.798, 4.581, 9.775], [-0.007, 2.082, 12.048], [0.354, 5.795, 11.925], [9.974, 9.585, 11.3], [9.948, 10.167, 6.226], [8.339, 5.241, 7.562], [8.464, 3.611, 5.544], [7.206, 1.758, 9.044], [7.354, 4.588, 12.669], [0.181, 0.54, 11.521], [3.389, 2.122, 10.49], [4.161, 2.634, 6.728], [5.199, 0.071, 7.877], [8.218, 5.172, 5.943], [0.951, 0.298, 6.223], [2.693, 2.35, 6.056], [10.4, 7.28, 5.944], [2.547, 5.174, 7.487], [3.906, 0.121, 8.855], [10.315, 8.839, 9.923], [8.208, 7.57, 8.843], [5.4, 6.366, 7.41], [3.919, 6.022, 5.36], [6.625, 0.3, 8.584], [1.715, 1.569, 8.385], [-0.065, 3.31, 11.021], [4.995, 1.237, 6.751], [9.597, 8.398, 8.574], [3.162, 4.442, 8.815], [3.12, 7.67, 7.288], [1.366, 6.71, 5.542], [7.181, 5.803, 11.61], [2.584, 4.428, 17.377], [1.497, 9.335, 23.184], [1.498, 5.837, 23.188], [0.162, 4.117, 17.65], [3.746, 4.0, 19.115], [1.495, 2.334, 23.185], [6.425, 9.513, 17.674], [7.75, 9.499, 13.988], [3.817, 0.679, 18.989], [2.363, 5.596, 19.567], [2.457, 2.316, 18.947], [4.979, 5.736, 19.431], [5.25, 0.832, 17.492], [3.902, 4.087, 21.175], [7.667, 6.093, 16.246], [9.152, 4.093, 21.174], [2.648, 7.586, 22.76], [-0.106, 9.298, 19.532], [7.987, 8.826, 16.464], [9.155, 7.585, 21.175], [5.171, 9.525, 19.491], [2.644, 0.585, 22.757], [6.423, 0.588, 21.371], [6.397, 3.023, 13.415], [0.062, 9.335, 21.655], [5.313, 5.837, 21.659], [4.144, 7.721, 18.946], [9.056, 7.608, 19.061], [9.149, 0.592, 21.172], [1.177, 4.087, 21.37], [9.188, 9.339, 23.123], [9.186, 2.339, 23.124], [7.939, 5.908, 19.064], [9.19, 5.837, 23.13], [4.447, 8.848, 17.0], [3.999, 8.555, 14.412], [1.325, 9.229, 17.726], [9.155, 4.178, 19.008], [6.427, 4.088, 21.369], [-0.147, 5.844, 19.541], [9.878, 2.328, 19.502], [2.089, 8.886, 15.856], [3.898, 0.586, 21.174], [6.749, 5.836, 23.188], [3.939, 9.338, 23.132], [2.605, 7.185, 17.624], [6.378, 2.39, 16.808], [7.894, 0.587, 22.756], [0.18, 0.494, 17.669], [3.939, 5.834, 23.128], [7.898, 7.586, 22.759], [1.182, 7.586, 21.369], [2.645, 4.084, 22.759], [6.746, 2.339, 23.186], [6.429, 7.585, 21.37], [5.309, 2.338, 21.658], [6.748, 9.335, 23.185], [9.209, 0.452, 19.026], [7.907, 9.314, 19.12], [5.31, 9.336, 21.66], [7.563, 3.666, 17.848], [2.815, 0.658, 14.292], [0.059, 2.337, 21.656], [5.04, 3.88, 17.473], [7.896, 4.087, 22.758], [1.173, 0.586, 21.368], [1.359, 2.446, 17.208], [0.061, 5.838, 21.659], [4.964, 2.35, 19.604], [6.403, 5.608, 17.712], [3.904, 7.592, 21.178], [3.936, 2.336, 23.127], [5.464, -0.089, 15.056], [2.695, 0.553, 17.127], [9.512, 6.888, 14.168], [0.081, 7.507, 17.695], [5.287, 3.466, 15.068], [7.816, 0.851, 17.472], [6.116, 7.566, 18.207], [3.684, 10.147, 15.689], [2.86, 5.819, 14.972], [6.36, 7.475, 14.327], [5.042, 9.038, 11.979], [7.98, 7.457, 15.129], [7.435, 2.086, 15.11], [2.689, 9.34, 19.15], [3.838, 4.524, 15.847], [3.434, 7.376, 15.749], [2.639, 9.262, 12.339], [8.404, 9.904, 11.509], [5.944, 9.166, 13.747], [2.552, 2.97, 15.457], [8.761, 0.383, 15.339], [1.322, 5.81, 18.185], [4.756, 6.12, 16.437]]}, "run_times": ["melt and quench of 2 cells with the learned potential PET-MAD, 64 runs (167 atoms): 2,158 to 6,281 s each on 4 vCPUs (AMD EPYC, Intel Xeon).", "r²SCAN relaxation, 128 runs (167 atoms): 103 to 1,185 s each on 16 vCPUs (AMD EPYC, Intel Xeon).", "HSE06 single point, 4 runs (167 atoms): 488 to 725 s each on 16 vCPUs (AMD EPYC, Intel Xeon)."]}